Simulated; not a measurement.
{"formula": "TaFe2", "space_group": "P6_3/mmc", "property": "relaxed structure and ground state", "method": {"name": "r²SCAN+D4", "program": "dft", "in_general": "The crystal is relaxed with density functional theory in a plane-wave PAW code, using r²SCAN+D4, with spin. That is r²SCAN, a meta-GGA functional, with the D4 correction for dispersion forces. DFT starts from a learned potential's guess (PET-MAD or PET-OMat) where that lies near the starting structure, and from the starting structure too where the guess goes far. A few collinear magnetic orders are tried wherever a moment survives, and the relaxation keeps the starting symmetry unless such an order lowers it. All this is at 0 K, for perfectly ordered crystals, without zero-point energy, spin–orbit coupling or a Hubbard U. D4 adds an attraction between pairs of atoms, whose strength goes by their elements, their numbers of neighbours and their estimated charges, and a term for triples. For many elements the pairs' strength can change abruptly with the number of neighbours, which put steps of up to 40 meV per atom in the energies of their measured crystals as we scaled the cells. Such steps turned up with Be, Na, Mg, K, Ca, Cr, Mn, Fe, Co, Ni, Rb, Sr, Tc, Ru, Pd, In, Sn, Cs, Ba, Eu, Re, Os, Tl and Pb, though seldom with some of them. Smaller ones, of up to about 7 meV per atom, also turned up with some of the other elements, most often Mo and W.", "caveats": ["In our tests, without D4, r²SCAN made most magnetic metals' net moments too large, a few by over half. A weak moment can be several times too large, and even a large one may not be real.", "r²SCAN puts the magnetic metals Cr, Fe and Co too low in energy beside many of their compounds, so one that has been made can seem unstable, most of all where that element is among its competing phases. In our tests, the formation energies of CoSb, Co₂P, Zr₂Co, HfCo₂, FeGe, FeSi and Cr₃Si lay about 0.1 to 0.2 eV per atom above measured ones, but those of Pt's alloys with Cr or Fe (CrPt₃, FePt, FePt₃ and Fe₃Pt) lay about as far below."]}, "notes": ["r²SCAN puts the magnetic metals Cr, Fe and Co too low in energy beside many of their compounds, so one that has been made can seem unstable, most of all where that element is among its competing phases. In our tests, the formation energies of CoSb, Co₂P, Zr₂Co, HfCo₂, FeGe, FeSi and Cr₃Si lay about 0.1 to 0.2 eV per atom above measured ones, but those of Pt's alloys with Cr or Fe (CrPt₃, FePt, FePt₃ and Fe₃Pt) lay about as far below.", "In our tests, without D4, r²SCAN made most magnetic metals' net moments too large, a few by over half. A weak moment can be several times too large, and even a large one may not be real.", "The dispersion term of r²SCAN+D4 can change abruptly with an atom's number of neighbours. As we scaled measured crystals' cells, this put steps of up to 39 meV per atom in the energies of some with Fe. We didn't check this crystal or its elements' references for such a step. One could make its cell and energy wrong."], "structure": {"cell": {"a": 4.854, "c": 7.892}, "sites": [["Ta", "4f", "1/3", "2/3", 0.0579], ["Fe", "2a", 0, 0, 0], ["Fe", "6h", 0.8307, 0.6614, 0.25]], "relaxed_in": "r²SCAN+D4", "starting_structure": "a calculated one from the Materials Project", "before_relaxation": {"space_group": "P6_3/mmc", "cell": {"a": 4.865, "c": 7.906}, "sites": [["Ta", "4f", "1/3", "2/3", 0.0577], ["Fe", "2a", 0, 0, 0], ["Fe", "6h", 0.8307, 0.6614, 0.25]]}}, "values": {"volume_Å3_per_atom": 13.42, "density_g_per_cm3": 12.07, "formation_energy_eV_per_atom": -0.082, "band_gap_eV": 0.0, "magnetic_order": "ferromagnetic", "net_spin_moment_μB_per_formula_unit": 4.28, "largest_atomic_spin_moment_μB": 2.53}, "notes_on_the_results": {"notes": ["Relaxed TaFe₂: space group P6_3/mmc, 12 atoms in the primitive cell, 13.42 Å³ per atom, 12.07 g/cm³", "Neighbours: Ta has 12 Fe (3 at 2.79, 3 at 2.84 and 6 at 2.86 Å) and 4 Ta (3 at 2.95 and 1 at 3.03 Å). Fe1 has 6 Fe at 2.43 Å and 6 Ta at 2.84 Å [icosahedron]. Fe2 has 6 Fe (2 at 2.39, 2 at 2.43 and 2 at 2.47 Å) and 6 Ta (2 at 2.79 and 4 at 2.86 Å) [icosahedron].", "Formation energy: −0.082 eV per atom, from bcc Ta (space group Im-3m) and ferromagnetic bcc Fe (space group Im-3m).", "Magnetism: ferromagnetic, with a net moment of 4.28 μB per formula unit (μ₀M = 1.240 T). The moments within atomic spheres, whose radii are about 0.4 of each atom's shortest bond and so grow with it, are Ta −0.26, Fe1 2.53, Fe2 2.43 μB. The opposed moments on Ta are too small to count in the order's name, and over 0.5 μB they would make it ferrimagnetic.", "This is the lowest state found from ten collinear starts. On the structure relaxed from parallel spins, rougher runs with fewer k-points give the states these energies in meV per Fe, by the share of pairs that are opposed: parallel, 0; 2/3 of Fe2–Fe2 at 2.39 Å and none of Fe1–Fe2 at 2.43 Å, +49; none of Fe2–Fe2 at 2.39 Å and half of Fe1–Fe2 at 2.43 Å, +49. With each relaxed and with the full k-points, the best other state lies 41 meV per Fe higher. The list leaves out further states, from +65 up.", "Band gap (r²SCAN+D4): none, so it is a metal. The density of states at the Fermi level, averaged over about 0.1 eV, is 0.86 per eV per atom. Its spin polarisation is 34%, in favour of the majority spin."]}, "run_times": {"this_calculation": ["r²SCAN+D4 single point, 5 runs (12 atoms): from 6 s (75 k-points, spin-polarised) to 22 s (320 k-points, spin-polarised, light settings) on 4 vCPUs (AMD EPYC), summing to 61 s.", "r²SCAN+D4 single point, 9 runs (spin-polarised): from 8 s to 54 s (both of those: 12 atoms, 320 k-points, light settings) on 16 vCPUs, summing to 3.6 min.", "r²SCAN+D4 relaxation, 4 runs (spin-polarised): from 9 s (12 atoms, 320 k-points, 6 steps) to 40 s (24 atoms, 128 k-points, 6 steps) on 16 vCPUs, summing to 97 s.", "r²SCAN+D4 single point with band energies (12 atoms, 700 k-points, bands at 138 k-points, spin-polarised): 14 s on 16 vCPUs (AMD EPYC).", "Together these used 92 vCPU-minutes."]}}